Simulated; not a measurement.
{"series": "O between Cu(111) and Ru(0001)", "what_changes": "its amount", "about": "These values are gathered from the members' own records, and the series may have further members that aren't given here. A pair of members is compared in the methods that have both. The methods disagree on it if two put it in opposite orders, each by more than any stated margin, and it's otherwise too close to tell if one is within that margin. Signs are counted likewise. A percentage is null where the mean size is within the margin. Agreement between methods doesn't show that they're right.", "quantities": [{"quantity": "the specific resistance at 300 K, in fΩ m²", "methods_and_checks": ["Landauer transmission at zero bias between perfect leads, by plane-wave DFT, with every method on one structure. The value is 1/G − (1/G₁ + 1/G₂)/2, where G₁ and G₂ are the ballistic conductances of the two leads alone. A join with foreign atoms is in the lowest form that was found with the conductors' faces free to rearrange, and not as a process would leave it. Leads of one conductor are aligned or twinned, so their clean join has no ordinary grain boundary and little or no resistance, whereas two conductors' has its own. Its values can differ twofold between nearly tied forms, or between repeats. This method missed its lab check. On sharp joins of 27 pairs of elemental metals, the main method differed from the resistances measured in cold, mostly sputtered multilayers by a factor of 1.8 on average, with 16 too high, and several off by over threefold. A magnet counted by a quarter of the sum of its two spins' resistances. Without the 4 pairs that mix most in those samples the mean factor was 1.6. Where two pairs' measurements differ by over 75%, it ordered them rightly 83% of the time. Through a layer of h-BN it was many orders of magnitude under the one measurement, whose transferred sheet may not have been in clean contact. We found no usable measurement for a conducting liner, a residue or a compound's join."], "members": [{"member": "about 3 O atoms per nm²", "note": "It has 2.7 per nm². 13:12 cells of Cu:Ru, with their closest rows 16° apart and strains of up to 1.4%. From the bottom up, the repeat's layers of atoms around the O are 13 Cu / 13 Cu / 1 O / 11 Cu / 1 O / 12 Ru / 12 Ru, with 2.1, 1.1, 1.1, 1.0, 1.2 and 2.1 Å between their mean heights. The plane there that the fewest bonds between the leads' atoms cross has 71% as many as in the lower crystal, counting a bond as fading from 2.72 to 3.04 Å. Other forms, in r²SCAN: 0.959 (0.02 J/m² higher) and 0.849 (0.03 J/m² higher).", "r²SCAN": 0.961, "PBEsol": 0.957, "LAK": 0.965}, {"member": "about 7.5 O atoms per nm²", "note": "It has 6.8 per nm². 13:12 cells of Cu:Ru, with their closest rows 16° apart and strains of up to 1.4%. From the bottom up, the repeat's layers of atoms around the O are 13 Cu / 13 Cu / 3 O + 1 Cu / 10 Cu / 2 O / 12 Ru / 12 Ru, with 2.1, 1.3, 1.0, 1.1, 1.1 and 2.1 Å between their mean heights. The plane there that the fewest bonds between the leads' atoms cross has 58% as many as in the lower crystal, counting a bond as fading from 2.72 to 3.04 Å. Other forms, in r²SCAN: 1.14 (0.03 J/m² higher) and 1.09 (0.05 J/m² higher).", "r²SCAN": 1.34, "PBEsol": 1.3, "LAK": 1.36}, {"member": "about 15 O atoms per nm²", "note": "It has 14.9 per nm². 13:12 cells of Cu:Ru, with their closest rows 16° apart and strains of up to 1.4%. From the bottom up, the repeat's layers of atoms around the O are 13 Cu / 13 Cu / 3 O / 8 O / 12 Ru / 12 Ru, with 2.0, 1.2, 0.9, 1.3 and 2.2 Å between their mean heights. One plane there is crossed by no bond of under 3.04 Å between the leads' atoms. Other forms, in r²SCAN: 1.98 (0.03 J/m² higher) and 2.16 (0.03 J/m² higher).", "r²SCAN": 3.38, "PBEsol": 2.91, "LAK": 3.77}], "agreement": {"margin": 0.02, "all methods": {"on_each_member's_sign": {"agree": 3, "disagree": 0}, "on_each_pair's_order": {"agree": 3, "disagree": 0}}, "PBEsol against r²SCAN": {"on_each_member's_sign": {"agree": 3, "disagree": 0}, "on_each_pair's_order": {"agree": 3, "disagree": 0}, "mean_difference": -0.171, "mean_absolute_difference_as_percent_of_the_mean_size": 9.0, "mean_absolute_difference_in_changes_between_members_as_percent_of_their_mean_size": 19.3}, "LAK against r²SCAN": {"on_each_member's_sign": {"agree": 3, "disagree": 0}, "on_each_pair's_order": {"agree": 3, "disagree": 0}, "mean_difference": 0.138, "mean_absolute_difference_as_percent_of_the_mean_size": 7.3, "mean_absolute_difference_in_changes_between_members_as_percent_of_their_mean_size": 16.0}}}, {"quantity": "the least work of separation that was found, with the foreign atoms free to take either face, in J/m²", "methods_and_checks": ["Plane-wave DFT, at 0 K, with the other methods as single points. A join with foreign atoms is in the lowest form that was found with the conductors' faces free to rearrange, and not as a process would leave it. Leads of one conductor are aligned or twinned, so their clean join has no ordinary grain boundary and little or no resistance, whereas two conductors' has its own. Its values can differ twofold between nearly tied forms, or between repeats. The work of separation is the least that was found for a cut at the join, with the foreign atoms free to take any place on either face, so a fast crack may need more. The leads' atoms only relax after each such move, though that can rebuild a face. None comes from or goes to the bulk on parting, so the faces keep any vacancies of the join. Works of adhesion missed our lab check, on 12 similar pairs, nearly all with Cu. Clean cells at 0 K differed from the measurements, most of which were made hot, by 99% of their size on average (10 too high)."], "members": [{"member": "about 3 O atoms per nm²", "note": "It has 2.7 per nm². 13:12 cells of Cu:Ru, with their closest rows 16° apart and strains of up to 1.4%. From the bottom up, the repeat's layers of atoms around the O are 13 Cu / 13 Cu / 1 O / 11 Cu / 1 O / 12 Ru / 12 Ru, with 2.1, 1.1, 1.1, 1.0, 1.2 and 2.1 Å between their mean heights. The plane there that the fewest bonds between the leads' atoms cross has 71% as many as in the lower crystal, counting a bond as fading from 2.72 to 3.04 Å.", "r²SCAN": 2.53, "PBEsol": 2.65, "RPBE": 1.69}, {"member": "about 7.5 O atoms per nm²", "note": "It has 6.8 per nm². 13:12 cells of Cu:Ru, with their closest rows 16° apart and strains of up to 1.4%. From the bottom up, the repeat's layers of atoms around the O are 13 Cu / 13 Cu / 3 O + 1 Cu / 10 Cu / 2 O / 12 Ru / 12 Ru, with 2.1, 1.3, 1.0, 1.1, 1.1 and 2.1 Å between their mean heights. The plane there that the fewest bonds between the leads' atoms cross has 58% as many as in the lower crystal, counting a bond as fading from 2.72 to 3.04 Å. On parting, 5 Cu of the leads moved by over 1 Å (up to 1.5), and the work includes whatever that rebuilding gains.", "r²SCAN": 1.78, "PBEsol": 1.78, "RPBE": 0.96}, {"member": "about 15 O atoms per nm²", "note": "It has 14.9 per nm². 13:12 cells of Cu:Ru, with their closest rows 16° apart and strains of up to 1.4%. From the bottom up, the repeat's layers of atoms around the O are 13 Cu / 13 Cu / 3 O / 8 O / 12 Ru / 12 Ru, with 2.0, 1.2, 0.9, 1.3 and 2.2 Å between their mean heights. One plane there is crossed by no bond of under 3.04 Å between the leads' atoms. A small or negative work, as in RPBE, is unsure, since these methods have no long-range dispersion and only r²SCAN relaxed the gap.", "r²SCAN": 0.93, "PBEsol": 0.8, "RPBE": 0.1}], "agreement": {"margin": 0.05, "all methods": {"on_each_member's_sign": {"agree": 3, "disagree": 0}, "on_each_pair's_order": {"agree": 3, "disagree": 0}}, "PBEsol against r²SCAN": {"on_each_member's_sign": {"agree": 3, "disagree": 0}, "on_each_pair's_order": {"agree": 3, "disagree": 0}, "mean_difference": -0.00333, "mean_absolute_difference_as_percent_of_the_mean_size": 4.8, "mean_absolute_difference_in_changes_between_members_as_percent_of_their_mean_size": 15.6}, "RPBE against r²SCAN": {"on_each_member's_sign": {"agree": 3, "disagree": 0}, "on_each_pair's_order": {"agree": 3, "disagree": 0}, "mean_difference": -0.83, "mean_absolute_difference_as_percent_of_the_mean_size": 47.5, "mean_absolute_difference_in_changes_between_members_as_percent_of_their_mean_size": 1.2}}}]}